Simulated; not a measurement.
{"property": "core-level binding energies and their shifts (XPS)", "surface": "bare Cu(111)", "species": "What this step leaves on the surface.", "step": "Further dissociation, on bare Cu(111): first ZnEt₂ dissociates at its bond to Et; and in this step the fragment gives Et to the face", "equation": "ZnEt* → Zn* + Et*", "notation": "A star marks what is bound to the surface. Et is ethyl.", "molecules": ["ZnEt₂, diethylzinc (DEZ)"], "structure_from": "r²SCAN+rVV10 in our DFT code relaxed it, after a search with a learned potential. In that functional the step's energy is +0.68 eV, where a negative one is downhill. That doesn't show that the step occurs, and the product may have lower forms.", "series": ["Core levels after a step on several surfaces: first ZnEt₂ dissociates at its bond to Et; and in this step the fragment gives Et to the face, changing the surface", "Core levels after a step on bare Cu(111): ZnEt₂ loses one Et after another, the first as it arrives from the gas, changing the number of ligands already lost"], "slab": "The slab was cut from the bulk crystal, with 4 atomic layers. The lowest 2 are held at the bulk's places. Here its cell has 64 Cu, Zn, 4 C and 10 H in all, on 0.88 nm², which makes 1.14 of the added species per nm².", "definition": "A binding energy is the energy that takes one electron out of that atom's core shell, with the other electrons relaxed and the nuclei held, as in the main line of an X-ray photoelectron spectrum (XPS). It counts from the Fermi level. For a shift from a gas, the clean face's work function is added. A shift is this line less the other, so that a positive one is a higher binding energy. Its initial-state part is the change in the depth of the shell's Kohn–Sham level without a hole, and its final-state part is the rest, which is negative where the hole is better screened. Satellites, multiplets and vibrations are left out.", "method": "Plane-wave PAW DFT in VASP 6.6.1, in r²SCAN, RPBE and PBEsol, all on that one structure, with a cutoff of 450 eV, real-space projectors, Gaussian smearing of 0.15 eV, a shifted 4×4 mesh, and the Coulomb kernel cut off across the vacuum. The PAW files are Cu, Zn, C and H. Each energy is the difference of two self-consistent total energies, with and without the hole (ΔSCF). The hole is spherical and has no spin, and the rest of the core is frozen. The runs have no spin. The electron goes to the Fermi level. Our own classical correction, for a charge and its mirror image with the calculated dipole, takes out the repulsion of the hole's periodic images. Charges are Bader's, from critic2, and count the hole's own. They're only a rough guide to a shift, since a hole makes its atom's basin swell, and the border between two atoms of one element moves easily. So a species' gain of Bader electrons overstates what the hole draws from the slab, most of all where its atom is bonded to the surface. A bond here is a distance within about 0.4 Å of the sum of two covalent radii.", "scale": "The calculation gives only differences, so each functional is made to match one measured line of each element, which no shift depends on: Zn 2p3/2 at 1021.8 eV from the Fermi level in zinc (as given by the X-Ray Data Booklet); C 1s at 290.84 eV in CH4 gas (as given by Wang and Chong, 2025); Cu 2p3/2 at 932.7 eV from the Fermi level in copper (as given by the X-Ray Data Booklet).", "known_errors": "Our lab check was on faces of metals, clean and with atoms or small molecules. r²SCAN missed 19 measured shifts of the substrate's own top atoms by 0.07 eV on average, or 20% of their mean size (RPBE by 0.06 eV and PBEsol by 0.06 eV), and by 0.1 at most, and had the right sign in 15 of the 15 of 0.2 eV or more. It missed 34 binding energies by 0.20 eV on average, or 0.05% (RPBE by 0.26 eV and PBEsol by 0.27 eV), and by 0.7 at most. In a change of those from one species or surface to another it missed by 0.29 eV, or 23% of the changes' mean size. That met our own marks. It had no case like this one, with such a species on this sort of substrate, so these values' errors may be larger. The scale of Zn is set in a metallic crystal, and carries over to other materials less well. On such scales r²SCAN's binding energies of gases were off from measurements by -0.1 to +0.1 eV for Sn, -1.2 to -0.3 eV for Ti, -1.1 to -0.3 eV for Cr, +0.3 to +0.4 eV for Fe and +0.2 to +0.9 eV for Co (at most 0.3%), and no other element was tested. A distance between such a line and another element's has that error too, and shifts between like compounds should be surer. On the molecules by which we chose the PAW files, r²SCAN's shifts differed on average from those of all-electron PySCF, whose whole core relaxes, by 0.14 eV for Zn (6%; 3 molecules; 0.29 eV in the final-state part alone), 0.05 eV for C (1%; 10 molecules; 0.03 eV in the final-state part alone) and 0.09 eV for Cu (16%; 3 molecules; 0.10 eV in the final-state part alone). In tests on Al, Cu or Ru, a line moved by 0.02 eV on average and 0.07 at most with the holes twice as far apart, at the same coverage (6 holes, in PBEsol); by 0.01 eV on average and 0.02 at most with a finer k-mesh (6 holes, in PBEsol); by 0.04 eV on average and 0.14 at most with a cutoff of 600 eV and exact projectors (6 holes, in r²SCAN). At the top of a tall species the holes' distance moved one by 0.11 eV. No thicker slab of a metal was tested. No shift of a surface species from a free molecule was checked against measurements, and such a one also has the error of the face's vacuum level. The lines are for this coverage, and include the field of the species in the other cells. In three PBEsol tests outside metals, a quarter of the coverage moved a line by 0.14 to 0.37 eV, or 14 to 27% of the species' change to the vacuum level. A line also depends on its structure: bonds 0.02 Å shorter moved one molecule's Hf 4f by 0.22 eV.", "doubts_on_the_structure": ["Each line's atom is described by its bonds in the structure that was used."], "substrate": {"about": "Its own lines are of a hole in a supercell of 64 atoms of the bulk crystal, at the slab's calculated lattice. The scales' crystals have lattices of their own, so even a pure metal's line can differ a little from the one that sets its scale.", "binding_energy_eV": {"Cu 2p3/2": {"r²SCAN": 932.8, "RPBE": 932.81, "PBEsol": 932.81}}, "clean_face's_work_function_eV": {"r²SCAN": 4.85, "RPBE": 4.61, "PBEsol": 4.92}, "work_function_with_the_species_in_r²SCAN_eV": 3.89}, "lines": [{"line": "Zn 2p3/2", "atom": "Zn1", "which_is": "Zn, bonded to 3 Cu of the surface", "atoms_like_it_with_itself": 1, "bond_lengths_ang": {"surface Cu": [2.4, 2.42, 2.43]}, "height_over_the_clean_face's_outermost_heavy_atom_ang": 1.9, "binding_energy_eV": {"r²SCAN": 1021.47, "RPBE": 1021.51, "PBEsol": 1021.49}, "shifts": [{"from": "free ZnEt2's Zn bonded to 2 C", "eV": {"r²SCAN": -2.09, "RPBE": -2.16, "PBEsol": -1.95}, "initial-state_part_in_r²SCAN_eV": 1.03, "final-state_part_in_r²SCAN_eV": -3.12}], "in_r²SCAN": {"bader_charge_without_and_with_the_hole_e": [0.14, 0.32], "species'_gain_of_bader_electrons_with_the_hole": 0.81, "correction_for_the_hole's_images_already_included_eV": 0.0}}, {"line": "C 1s", "atom": "C2", "which_is": "C in C2H5, bonded to 2 H and C, and to 3 Cu of the surface", "atoms_like_it_with_itself": 1, "bond_lengths_ang": {"H": [1.11, 1.11], "C": [1.54], "surface Cu": [2.16, 2.32, 2.35]}, "height_over_the_clean_face's_outermost_heavy_atom_ang": 1.8, "binding_energy_eV": {"r²SCAN": 283.69, "RPBE": 283.78, "PBEsol": 283.85}, "shifts": [{"from": "free ZnEt2's C bonded to 2 H, C and Zn", "eV": {"r²SCAN": -0.92, "RPBE": -1.05, "PBEsol": -0.84}, "initial-state_part_in_r²SCAN_eV": 2.11, "final-state_part_in_r²SCAN_eV": -3.03}], "in_r²SCAN": {"bader_charge_without_and_with_the_hole_e": [-0.34, -1.12], "species'_gain_of_bader_electrons_with_the_hole": 0.72, "correction_for_the_hole's_images_already_included_eV": -0.01}}, {"line": "C 1s", "atom": "C3", "which_is": "C in C2H5, bonded to 2 H and C, and to 2 Cu of the surface", "atoms_like_it_with_itself": 1, "bond_lengths_ang": {"H": [1.1, 1.11], "C": [1.53], "surface Cu": [2.14, 2.22]}, "height_over_the_clean_face's_outermost_heavy_atom_ang": 1.9, "binding_energy_eV": {"r²SCAN": 283.48, "RPBE": 283.58, "PBEsol": 283.65}, "shifts": [{"from": "free ZnEt2's C bonded to 2 H, C and Zn", "eV": {"r²SCAN": -1.12, "RPBE": -1.25, "PBEsol": -1.04}, "initial-state_part_in_r²SCAN_eV": 1.9, "final-state_part_in_r²SCAN_eV": -3.02}], "in_r²SCAN": {"bader_charge_without_and_with_the_hole_e": [-0.3, -1.13], "species'_gain_of_bader_electrons_with_the_hole": 0.73, "correction_for_the_hole's_images_already_included_eV": -0.01}}, {"line": "C 1s", "atom": "C4", "which_is": "C in C2H5, bonded to 3 H and C", "atoms_like_it_with_itself": 2, "bond_lengths_ang": {"H": [1.09, 1.1, 1.1], "C": [1.53]}, "height_over_the_clean_face's_outermost_heavy_atom_ang": 2.7, "binding_energy_eV": {"r²SCAN": 284.4, "RPBE": 284.44, "PBEsol": 284.37}, "shifts": [{"from": "free ZnEt2's C bonded to 3 H and C", "eV": {"r²SCAN": -1.12, "RPBE": -1.28, "PBEsol": -1.12}, "initial-state_part_in_r²SCAN_eV": 1.26, "final-state_part_in_r²SCAN_eV": -2.38}], "in_r²SCAN": {"bader_charge_without_and_with_the_hole_e": [-0.03, -1.11], "species'_gain_of_bader_electrons_with_the_hole": 0.59, "range_of_the_like_atoms'_initial-state_shifts_from_this_one_eV": [0.0, 0.05], "correction_for_the_hole's_images_already_included_eV": -0.05}}, {"line": "Cu 2p3/2", "atom": "Cu5", "which_is": "surface Cu bonded to 9 Cu, and to C of the species", "atoms_like_it_with_itself": 5, "bond_lengths_ang": {"Cu": "2.44 to 2.57", "species C": [2.22]}, "height_over_the_clean_face's_outermost_heavy_atom_ang": 0.1, "binding_energy_eV": {"r²SCAN": 932.64, "RPBE": 932.65, "PBEsol": 932.66}, "shifts": [{"from": "the substrate's own line", "eV": {"r²SCAN": -0.17, "RPBE": -0.16, "PBEsol": -0.15}, "initial-state_part_in_r²SCAN_eV": -0.15, "final-state_part_in_r²SCAN_eV": -0.02}], "in_r²SCAN": {"bader_charge_without_and_with_the_hole_e": [0.11, 0.61], "range_of_the_like_atoms'_initial-state_shifts_from_this_one_eV": [-0.11, 0.06], "correction_for_the_hole's_images_already_included_eV": 0.0}}, {"line": "Cu 2p3/2", "atom": "Cu6", "which_is": "surface Cu bonded to 9 Cu, and to Zn of the species", "atoms_like_it_with_itself": 3, "bond_lengths_ang": {"Cu": "2.48 to 2.57", "species Zn": [2.43]}, "height_over_the_clean_face's_outermost_heavy_atom_ang": 0.0, "binding_energy_eV": {"r²SCAN": 932.83, "RPBE": 932.84, "PBEsol": 932.83}, "shifts": [{"from": "the substrate's own line", "eV": {"r²SCAN": 0.03, "RPBE": 0.03, "PBEsol": 0.02}, "initial-state_part_in_r²SCAN_eV": -0.02, "final-state_part_in_r²SCAN_eV": 0.05}], "in_r²SCAN": {"bader_charge_without_and_with_the_hole_e": [-0.07, 0.42], "correction_for_the_hole's_images_already_included_eV": 0.0}}], "agreement_of_the_functionals": {"shifts_whose_sign_they_agree_on": 5, "shifts_whose_sign_they_disagree_on": 0, "other_shifts_within_0.1_eV_of_zero_in_one_or_more": 1, "their_mean_span": "0.13 eV, or 15% of the shifts' mean size"}, "clean_face's_top_atoms'_binding_energies_in_r²SCAN_eV": ["Cu bonded to 9 Cu, 0.0 Å deep: 932.48", "Cu bonded to 12 Cu, 2.0 Å deep: 932.77"], "structure": {"about": "In Å, with z along the outward normal. The atoms with lines are numbered, and the rest of the species and the slab's nearest atoms follow.", "cell_ang": [[10.07, 0.0, 0.0], [-5.035, 8.721, 0.0], [0.0, 0.0, 20.0]], "atoms": ["Zn1 0.00 0.00 0.00", "C2 -5.02 -4.28 -0.07", "C3 -0.48 -4.10 0.02", "C4 0.77 -4.41 0.84", "Cu5 -1.23 -5.12 -1.81", "Cu6 -1.29 -0.76 -1.91", "C -4.97 -3.09 0.90", "H -5.00 -3.44 1.94", "H -4.06 -2.49 0.77", "H -5.82 -2.41 0.76", "H -5.90 -4.89 0.18", "H -4.17 -4.95 0.17", "H 1.51 -3.61 0.76", "H 0.53 -4.53 1.91", "H 1.26 -5.34 0.52", "H -1.23 -4.89 0.22", "H -0.96 -3.19 0.40", "Cu -3.78 -5.10 -1.86", "Cu -6.30 -5.11 -1.86", "Cu -0.02 -2.99 -1.75", "Cu -5.05 -2.99 -1.81", "Cu -0.01 1.42 -1.93", "Cu 1.27 -0.78 -1.90", "Cu 1.27 -5.15 -1.92", "Cu -2.52 -0.04 -3.94", "Cu -2.53 -2.91 -1.94", "Cu -1.25 -2.22 -3.92", "Cu -3.79 -0.76 -1.91", "Cu -2.52 1.41 -1.89", "Cu 0.00 -0.04 -3.96", "Cu -1.26 -6.56 -3.90", "Cu 0.00 -7.33 -1.91", "Cu -2.52 -7.31 -1.89", "Cu -2.52 -4.41 -3.91", "Cu -0.01 -4.40 -3.93", "Cu 2.50 -2.93 -1.93", "Cu -1.26 -9.49 -1.91", "Cu -3.80 -2.23 -3.92", "Cu 1.22 -2.23 -3.90", "Cu -1.26 2.15 -3.92", "Cu 1.25 -6.58 -3.93"]}, "run_times": ["the ground state of a slab in VASP, in PBEsol and then RPBE and then r²SCAN (79 atoms): 1,305 s on 16 vCPUs (AMD EPYC).", "a core hole of a slab in VASP, in PBEsol and then RPBE and then r²SCAN, 6 runs (79 atoms): 1,079 to 2,345 s each on 16 vCPUs (AMD EPYC, Intel Xeon)."]}